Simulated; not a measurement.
{"formula": "CsHIF7", "space_group": "P-1", "property": "orbital make-up of the electronic states", "method": {"name": "r²SCAN, with Löwdin's projections of the states", "program": "our DFT code", "known_error": "In our tests on 61 crystals, our DFT code and VASP agreed within 0.05 eV on a centre and 1 point on a share nine times in ten, but another choice of orbitals often changes a share by 10 to 60% of itself, and typically moves a centre by 0.1 eV, or by 0.3 for an early metal's d and 0.7 for a metal's p."}, "notes": ["Our DFT code projects the states on free atoms' orbitals, made orthogonal by Löwdin's method, and our own script averages over energy, so counts and shares are approximate.", "A shell's centre is the mean energy of the middle 80% of its filled states, over all its element's atoms, and its marks are the means around their 10% and 90% points. Its count includes its share of the bonds, so a formally empty shell has one too.", "What a shell has below the lowest energy that is counted, as in the 2s bands of N, O and F, is left out, so its count can be short.", "Energies are from the valence-band top, and states are counted down to −12 eV, or −17 for Cs 5p. A shell may have gaps between its marks, so its centre is a mean and needn't be a level. Weight in a distant band can pull a mark far out, and the centre too.", "The shares of the highest filled and the lowest empty state are means over any states that are degenerate with them. Those within 0.3 eV can differ, since a flatter band nearby can outweigh that state.", "The rest of the states lies in shells that aren't named, such as most elements' outer s, or in no orbital, as between the atoms. Most metals' empty p shells aren't projected on, so their neighbours' counts and shares take in part of that weight.", "The empty d shell of Cs isn't projected on, so the other atoms' shares take in part of that weight.", "These states are calculated without spin–orbit coupling, which would split Cs 5p and I 5p.", "The remaining notes are on the crystal's structure and ground state.", "The gap of a halide in r²SCAN is typically 25 to 35% too narrow, by our tests.", "With spin–orbit coupling a gap in r²SCAN is usually too narrow, so it needn't be nearer the real one than the gap without."], "structure": {"cell": {"a": 5.324, "b": 8.197, "c": 8.442, "alpha": 108.7, "beta": 106.31, "gamma": 92.14}, "sites": [["Cs", "2i", 0.1556, 0.3307, 0.2264], ["H", "2i", 0.1883, 0.7147, 0.5559], ["I", "2i", 0.3041, 0.1471, 0.7315], ["F", "2i", 0.0583, 0.8469, 0.5317], ["F", "2i", 0.115, 0.3307, 0.8327], ["F", "2i", 0.2264, 0.0367, 0.8886], ["F", "2i", 0.2716, 0.6165, 0.5852], ["F", "2i", 0.41, 0.9895, 0.2913], ["F", "2i", 0.4346, 0.7263, 0.0569], ["F", "2i", 0.4722, 0.3068, 0.6554]], "relaxed_in": "r²SCAN", "starting_structure": "a measured one from the Crystallography Open Database"}, "values": {"filled_shells": {"Cs 5p": {"electrons_per_atom": 6.0, "centre_eV": -4.54, "lower_mark_eV": -4.9, "upper_mark_eV": -3.3}, "H 1s": {"electrons_per_atom": 0.3, "centre_eV": -5.49, "lower_mark_eV": -6.2, "upper_mark_eV": -4.5}, "I 5p": {"electrons_per_atom": 1.8, "centre_eV": -6.1, "lower_mark_eV": -6.5, "upper_mark_eV": -2.9}, "F 2p": {"electrons_per_atom": 5.5, "centre_eV": -2.74, "lower_mark_eV": -5.7, "upper_mark_eV": -1.1}}, "shares_within_0.3_eV_of_the_valence_band_top_percent": {"F 2p": 78, "I 5p": 4, "the rest": 17}, "shares_within_0.3_eV_of_the_conduction_band_bottom_percent": {"I 5p": 55, "F 2p": 31, "the rest": 13}, "shares_of_the_highest_filled_state_percent": {"F 2p": 78, "I 5p": 4, "the rest": 18}, "shares_of_the_lowest_empty_state_percent": {"I 5p": 56, "F 2p": 28, "the rest": 16}}, "ground_state": {"method": "r²SCAN", "program": "our DFT code", "energy_above_hull_meV_per_atom": 0, "magnetic_order": "none"}, "notes_on_the_results": {"notes": ["The highest energy at which Cs 5p holds most of the states is −4.33 eV, and the next band begins 0.40 eV above that."]}, "run_times": {"this_property": ["Our DFT code, r²SCAN single point with density of states (20 atoms, 80 k-points, 704-point k-mesh for the density of states): 61 s on 16 vCPUs (AMD EPYC)."]}}